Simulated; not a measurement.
{"property": "adsorption energy", "adsorbate": "HNMe2", "adsorbate_name": "dimethylamine", "adsorbate_formula": "C2H7N", "surface": "TiN(111), with a full layer of O in the places of the next N, and H on one O in three", "series": ["Adsorption of ammonia and the methylamines on TiN(111), with a full layer of O in the places of the next N, and H on one O in three, changing the number of methyl groups", "Adsorption of HNMe2 on the metals, nitrides and oxides that meet in selective deposition, changing the surface", "Adsorption of HNMe2 on TiN(111), changing how the surface is ended"], "definition": "The energy of the slab with one adsorbate, less those of the relaxed clean slab and the free adsorbate, so that a negative one means binding. It has no zero-point, thermal or spin–orbit term.", "method": "Plane-wave PAW DFT, with a dipole correction and Gaussian smearing of 0.2 eV, extrapolated to none. r²SCAN+rVV10 relaxed the slabs at a cutoff of 570 eV with a shifted 2×2 mesh, and their energies are single points with a shifted 3×3 mesh. rev-vdW-DF2 and vdW-DF2 each relaxed the lowest structure and its references again, with no search of its own (so a looser form may be lower in it) and with the slab scaled to its own lattice, at 510 eV (570 for vdW-DF2). The free adsorbate is in a box, at Γ with 0.01 eV of smearing, relaxed from a conformer that the learned potential OrbMol chose. The DFT code's cutoffs are the middle of a smooth edge, and its single points have its search for lower electronic states. The slab's runs have no spin.", "slab": "The slab was cut from the bulk crystal, with 7 atomic layers, of which 4 are Ti. The lowest 3 are held at the bulk's places. A held layer of O covers its back. Its cell has 48 Ti, 36 N, 24 O and 4 H, and one adsorbate on one side, which is 1.08 per nm².", "search": "The learned potential PET-MAD with D3 and another learned potential proposed poses from 240 starts and 48 further moves. DFT took a few steps in 12 trials, and went on to relax 5. The search was for the whole molecule, and didn't look for its reactions, whose products may lie much lower. Starts were put in contact, so a barrier may lie between the gas and a structure here.", "known_errors": "This sort of face wasn't checked against measurements. On others r²SCAN+rVV10 mostly bound small adsorbates too strongly, with mean errors of 23% for atoms, radicals and CO on bare metals, 31% for other molecules there and 41% on bare conducting compounds. Against the RPA on its own structures, on Cu, Ru, Mo and TiN, r²SCAN+rVV10 bound molecules more strongly by 0.42 eV on average (44%, in 38 cases), and atoms and radicals by 0.45 eV (12%, in 17). rev-vdW-DF2 did so by 21% and 13%. In 70 random cases, two searches that were at least as thorough as this one differed by over 0.05 eV in five (by up to 1.2 eV, or about 50%), and in a sixth only one of them found a minimum with the molecule whole. So a lower structure is missed in a few per cent or more. In 25 cases, 1.3 to 2 times the area moved the energy by 0.02 eV on average (1%), and 0.19 at most. On ten metallic faces two more held layers moved CO's and O's energies by 0.06 eV on average (2%), and by 0.13 at most.", "notes": ["The full, ordered layer is an idealised ending."], "adsorption_energy_eV": {"r²SCAN+rVV10": -0.97, "rev-vdW-DF2": -0.95, "vdW-DF2": -0.82}, "agreement": "The 3 functionals agree on the sign. They span 0.15 eV, or 15% of r²SCAN+rVV10's value.", "lower_product_from_another_start": {"about": "So in r²SCAN+rVV10 the whole adsorbate is at best metastable. The barrier to this wasn't calculated and may be high, and other products may lie lower.", "binding": "It has become C2H8N (with H from the slab, with no bond to the surface). Within the slab 1 O–H bond opened.", "energy_from_the_same_zero_eV": {"r²SCAN+rVV10": -1.1, "rev-vdW-DF2": -1.09, "vdW-DF2": -0.94}}, "log10_of_the_desorption_rate_per_s": {"about": "Only an estimate, which takes the binding energy for the barrier. Its prefactor of 1e16 per second is assumed, and could be off by two or three powers of ten. Each 0.1 eV of error in the energy is about another, and r²SCAN+rVV10 mostly binds too strongly, so the true rate is probably higher, and may lie outside the range. A reaction may come first.", "150 °C": {"r²SCAN+rVV10": 4, "range_over_the_functionals": [4, 6]}, "300 °C": {"r²SCAN+rVV10": 7, "range_over_the_functionals": [7, 9]}}, "in_r²SCAN+rVV10": {"geometry": {"about": "A bond here is a distance within 0.4 Å of the sum of two covalent radii, or 0.3 Å with H.", "binding": "Its N is bonded to 1 H of the surface. It accepts 1 hydrogen bond.", "bonds_to_the_surface": {"adsorbate N (which had bonds to 2 C and 1 H) to surface H (which had bonds to 1 O)": {"ang": [1.31], "bond_index_ICOBI": [0.39]}}, "hydrogen_bonds_ang": [{"surface O–H···N": 1.31}], "height_of_its_lowest_N_over_the_outermost_O_ang": 2.47, "its_most_changed_bonds_free_and_adsorbed_ang": {"C–N": [[1.452, 1.469], [1.452, 1.469]]}, "angles_free_and_adsorbed_deg": {"at its bonded N": [[109.4, 109.4, 112.1], [110.7, 110.7, 114.1]]}, "largest_move_in_the_slab_but_for_H_ang": {"O": 0.07}, "shortest_distance_to_its_periodic_images_ang": 6.69}, "parts_of_the_energy_eV": {"straining_the_slab": 0.7, "straining_the_adsorbate": 0.04, "joining_the_two_in_those_shapes": -1.71}, "rVV10's_term_within_the_whole_eV": -0.27, "bader_charges_e": {"net_on_the_adsorbate's_atoms": 0.18, "at_its_closest_bonds_before_and_after": {"adsorbate N (which had bonds to 2 C and 1 H)": [-1.03, -1.07], "surface H (which had bonds to 1 O)": [0.61, 0.59]}}, "dipole_of_the_free_adsorbate_debye": 0.97, "work_function_clean_and_covered_eV": [3.53, 2.36], "other_relaxed_structures": [{"binding": "No atom of it is within bonding distance of the surface. It accepts 1 hydrogen bond.", "energy_from_the_same_zero_eV": -0.97}], "structure": {"about": "In Å, from the slab's nearest atom, with z along the outward normal.", "cell_ang": [[10.347, 0.0, 0.0], [-5.174, 8.961, 0.0], [0.0, 0.0, 31.0]], "adsorbate": ["C -0.77 -1.25 1.68", "N -0.07 -0.01 1.31", "C -0.78 1.22 1.69", "H -0.18 -2.10 1.34", "H -0.93 -1.31 2.76", "H -1.72 -1.27 1.16", "H 0.88 -0.01 1.67", "H -0.20 2.08 1.36", "H -0.94 1.26 2.77", "H -1.74 1.24 1.17"], "nearest_atoms_of_the_slab": ["H 0.00 0.00 0.00", "O -0.03 0.01 -1.16", "O -2.61 -1.48 -1.18", "O -2.61 1.50 -1.18", "O -0.03 -2.97 -1.18", "O -0.03 2.99 -1.18", "H -2.62 -4.48 -0.12", "Ti -1.80 0.01 -2.22", "H -2.62 4.49 -0.12", "O 2.55 -1.48 -1.18", "O 2.55 1.50 -1.19", "Ti 0.86 -1.52 -2.21", "Ti -1.71 -2.90 -2.22", "Ti 0.86 1.55 -2.21", "Ti -1.71 2.93 -2.22"]}}, "as_the_other_functionals_relaxed_it": {"rev-vdW-DF2": {"lattice_longer_by_percent": 0.1, "bond_from_its_N_to_H_ang": 1.32}, "vdW-DF2": {"lattice_longer_by_percent": 2.5, "binding": "No atom of it is within bonding distance of the surface. It accepts 1 hydrogen bond.", "distance_from_its_C_to_H_ang": 2.49}}, "orbital_levels_from_the_vacuum_eV": {"about": "An empty level within 1.2 eV of the vacuum is left out.", "r²SCAN+rVV10": {"free_adsorbate": {"highest_filled": -5.28}}}, "runs_below": "They are those on the slab with its adsorbate, and any that ran out of memory. The references' had like inputs, and are left out with their warnings. The first steps were stopped after six on purpose, which the DFT code can call a failure.", "run_times": ["relaxations with a learned potential, and not DFT (122 atoms): 38 s on one shared H100.", "search for poses with the learned potential PET-MAD-S 1.6.0 and D3 (122 atoms): 1,710 s on 16 vCPUs (AMD EPYC).", "r²SCAN+rVV10 first steps from several poses in the DFT code, 4 runs (122 atoms): 580 to 1,190 s each on 8 vCPUs (AMD EPYC).", "r²SCAN+rVV10 relaxation, 5 runs (122 atoms): 214 to 907 s each on 8 vCPUs (AMD EPYC).", "run in the DFT code that needed more memory, 2 runs: 444 to 842 s each on 8 vCPUs (AMD EPYC).", "r²SCAN+rVV10 single point (122 atoms): 589 s on 16 vCPUs (AMD EPYC).", "r²SCAN+rVV10 single point, 2 runs (122 atoms): 640 to 650 s each on 8 vCPUs (AMD EPYC).", "rev-vdW-DF2 relaxation, 2 runs (122 atoms): 229 to 312 s each on 8 vCPUs (Intel Xeon).", "rev-vdW-DF2 single point, 2 runs (122 atoms): 114 to 158 s each on 8 vCPUs (AMD EPYC).", "vdW-DF2 relaxation, 2 runs (122 atoms): 344 to 398 s each on 8 vCPUs (AMD EPYC).", "vdW-DF2 single point, 2 runs (122 atoms): 91 to 106 s each on 16 vCPUs (AMD EPYC)."]}